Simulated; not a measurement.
{"formula": "Li2ZnSiO4", "space_group": "P2_1/c", "property": "surface energy and band edges", "of": {"face": "(1 0 -2)", "termination": "Li, with O at 0.67 Å beneath it as cut"}, "method": {"name": "r²SCAN on a slab, with HSE06 for the band edges that are marked so", "program": "dft", "known_error": "In our tests on ten faces, ionisation energies were on average 0.4 eV off in HSE06 and 0.8 in r²SCAN, and up to 1.1 and 1.7 too low (MgO), and seven faces' affinities 0.3 and 0.4 eV off on average, and up to 0.9 and 1.2; the surface energy is untested."}, "notes": ["The band edges are the crystal's own, and leave out the face's states in the gap.", "The cut isn't flat, but goes round some atoms.", "The cut breaks 14.1 Li–O (1.93 to 2.05 Å) and 4.7 Zn–O (2.00 Å) bonds per nm², for the two new faces together.", "The slab is bare and stoichiometric. A learned potential (PET-OMat) chose its cut and starting positions, from which r²SCAN relaxed it, with its middle held. A reconstruction may have been missed.", "The remaining notes are on the crystal's structure and ground state.", "A real form can lie above another if it is made at high pressure or temperature. DFT can also misrank two forms, as r²SCAN puts rutile above anatase, and hcp Co above bcc.", "The gap in r²SCAN is typically 20 to 30% too narrow, by our tests."], "caution": "The crystal's structure or ground state is in some doubt; see the notes after the results.", "structure": {"cell": {"a": 5.023, "b": 10.603, "c": 7.97, "beta": 128.45}, "sites": [["Li", "4e", 0.0388, 0.0761, 0.2405], ["Li", "4e", 0.1843, 0.1634, 0.9944], ["Zn", "4e", 0.3099, 0.665, 0.0003], ["Si", "4e", 0.4345, 0.0874, 0.7471], ["O", "4e", 0.1075, 0.0893, 0.7466], ["O", "4e", 0.2443, 0.6604, 0.5388], ["O", "4e", 0.3252, 0.16, 0.5309], ["O", "4e", 0.4489, 0.0574, 0.2453]], "relaxed_in": "r²SCAN", "starting_structure": "a calculated one from the Materials Project", "slab": {"atoms": 160, "thickness_A": 19.5, "surface_cell": {"a": 8.05, "b": 10.6, "gamma": 90.0}}}, "values": {"surface_energy_J_per_m2": 0.88, "ionisation_energy_eV": 6.15, "electron_affinity_eV": 1.57, "ionisation_energy_hse06_eV": 7.01, "electron_affinity_hse06_eV": 1.17, "gap_at_face_eV": 4.38, "filled_surface_states_above_valence_top_eV": 0.2, "tensile_surface_stress_averaged_over_directions_N_per_m": -0.3, "outer_atoms_move_out_from_slab_middle_A": {"Li": -0.49}}, "ground_state": {"method": "r²SCAN", "program": "dft", "energy_above_hull_meV_per_atom": 6, "magnetic_order": "none"}, "notes_on_the_results": {"notes": ["The remaining notes are on the crystal's structure and ground state.", "The crystal lies 6 meV per atom above another structure of this formula, one from OQMD in space group Pc."]}, "run_times": {"this_property": ["The learned potential PET-OMat, first guess at the structure, which DFT may not use (32 atoms): 12 s on 4 vCPUs (AMD EPYC).", "The learned potential PET-OMat, screening and relaxations of candidate slabs, 4 runs: from 3.5 min (at most 128 atoms, 1 face) to 18 min (at most 128 atoms, 14 faces) on 16 vCPUs (AMD EPYC), summing to 32 min.", "r²SCAN relaxation in a fixed cell, 6 runs (cell with vacuum): from 13 s (64 atoms, 12 k-points, 5 steps) to 64 s (160 atoms, 4 k-points, 5 steps) on 16 vCPUs, summing to 3.8 min.", "r²SCAN single point, 5 runs (32 atoms): from 23 s (6 k-points, cell with vacuum) to 55 s (16 k-points, cell with vacuum) on 4 vCPUs (Intel Xeon), summing to 3.2 min.", "r²SCAN single point, 7 runs (cell with vacuum): from 22 s (96 atoms, 3 k-points) to 2.1 min (160 atoms, 8 k-points) on 16 vCPUs (Intel Xeon), summing to 6.2 min.", "r²SCAN single point with band energies, 3 runs (cell with vacuum): from 52 s (64 atoms, 16 k-points, bands at 29 k-points) to 3.0 min (160 atoms, 6 k-points, bands at 14 k-points) on 16 vCPUs, summing to 5.1 min.", "r²SCAN single point with band energies, 2 runs (32 atoms, bands at 1 k-point): 18 s (18 k-points) and 21 s (24 k-points) on 4 vCPUs (Intel Xeon).", "HSE06 single point with band energies (32 atoms, 18 k-points, bands at 2 k-points): 23 s on 16 vCPUs (Intel Xeon).", "HSE06 single point, 3 runs (cell with vacuum): from 12 s (32 atoms, 6 k-points) to 61 s (96 atoms, 4 k-points) on 16 vCPUs (AMD EPYC), summing to 1.9 min.", "Together these used 13 vCPU-hours.", "These runs were for 3 cuts of its faces together."]}}